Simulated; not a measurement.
{"formula": "CaMgNiGe2", "space_group": "I-4m2", "property": "Bader charges", "method": {"name": "r²SCAN, with Bader's analysis of the density", "program": "our DFT code", "known_error": "In our tests on over 100 crystals, our DFT code's and VASP's mean charges of an element differed by 0.01 e in the median, and by about 0.3 e at most, in perchlorates, where our DFT code's match a calculation with all the electrons."}, "notes": ["A Bader charge is not an oxidation state: in a salt it's usually smaller, and in an alloy it also counts how the atoms share the space.", "Our own script averages the atoms' charges, and gives any maximum of the density on a bond between two like atoms of a non-metal or metalloid to those atoms.", "Electrons between the atoms, as in an electride, count as an atom's unless the density has a maximum there."], "structure": {"cell": {"a": 4.107, "c": 10.959}, "sites": [["Ca", "2a", 0, 0, 0], ["Mg", "2c", 0, 0.5, 0.25], ["Ni", "2d", 0, 0.5, 0.75], ["Ge", "4e", 0, 0, 0.3872]], "relaxed_in": "r²SCAN", "starting_structure": "a calculated one from the Alexandria database"}, "values": {"mean_charges_e": {"Ca": 1.39, "Mg": 1.57, "Ni": -0.46, "Ge": -1.25}, "mean_basin_volumes_Å3": {"Ca": 13.9, "Mg": 5.8, "Ni": 18.5, "Ge": 27.1}}, "ground_state": {"method": "r²SCAN", "program": "our DFT code", "energy_above_hull_meV_per_atom": 92, "magnetic_order": "none"}, "run_times": {"this_property": ["Our DFT code, r²SCAN single point with Bader charges (5 atoms, 972 k-points): 18 s on 4 vCPUs (AMD EPYC)."]}}